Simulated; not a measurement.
{"formula": "Ni9S10", "space_group": "P-1", "property": "relaxed structure and formation energy", "method": {"name": "r²SCAN", "program": "dft", "known_error": "On magnetic metals in our tests, it missed measured formation enthalpies by 0.08 eV per atom and volumes by 2% on average. Its competing phases and elements may have used any of our builds. Put on one zero, their energies agreed within 0.13 meV per atom in nine of ten, but about one magnetic run in fifty ended in another state."}, "notes": ["A learned potential took the relaxation's first steps, and DFT finished it. No distortion of lower symmetry was looked for, except any that an order of spins or orbitals brings, so the crystal may be unstable against one.", "The hull is built from a list of measured and predicted phases of these elements, in the same method. Most of those were relaxed by a learned potential and then loosely by DFT, which in a few left the potential's cell as it was.", "In our tests the cohesive energies of 22 transition metals missed by 0.4 eV per atom on average, and a compound carries its elements' errors in proportion.", "The states at the Fermi level are averaged over about 0.1 eV.", "A label such as Ni1 counts that element's sites, in the structure's order.", "The formation energy is relative to ferromagnetic fcc Ni and orthorhombic S₈.", "Our list of phases has no other structure of this formula, so none was compared.", "The relaxed crystal is itself among the listed phases, one from the Materials Project.", "Without a U, r²SCAN can turn an insulating sulfide or selenide with moments into a metal, as r²SCAN did GaV₄S₈ in our tests, though most such metals had no gap in HSE06 either.", "r²SCAN can give a metal moments that are too large, or that the real one lacks, and can choose the wrong order."], "values": {"formation_energy_eV_per_atom": -0.447, "energy_above_hull_meV_per_atom": 39, "cohesive_energy_eV_per_atom": 4.21, "band_gap_eV": 0.0, "states_at_fermi_level_per_eV_per_atom": 0.4, "unenhanced_sommerfeld_coefficient_mJ_per_K2_per_mol_of_atoms": 0.94, "density_g_per_cm3": 5.18, "volume_Å3_per_atom": 14.32, "magnetic_order": "ferrimagnetic", "kind_of_order_is_decided_in_this_method": true, "net_moment_μB_per_formula_unit": 0.52, "dimensions_of_bonding": 3, "is_polar": false, "nearest_neighbours_Å": {"Ni–S": 2.31}, "neighbours": {"Ni1 and Ni5": "6 S at 2.33 to 2.43 Å and 2 Ni at 2.67 to 2.69 Å [NiS₆ octahedron, angles 86 to 93°]", "Ni2 and Ni4": "6 S at 2.34 to 2.44 Å and 2 Ni at 2.67 to 2.78 Å [NiS₆ octahedron, angles 86 to 93°]", "Ni3": "6 S at 2.31 to 2.50 Å and 1 Ni at 2.78 Å [NiS₆ octahedron, angles 85 to 100°]", "S1 and S3": "6 Ni at 2.35 to 2.50 Å", "S2, S4 and S5": "5 Ni at 2.31 to 2.42 Å"}, "lowest_mixture_of_other_formulas": [{"formula": "NiS", "space_group": "P6_3/mmc", "share_of_atoms": 0.632, "formation_energy_eV_per_atom": -0.486}, {"formula": "Ni3S4", "space_group": "Fd-3m", "share_of_atoms": 0.368, "formation_energy_eV_per_atom": -0.484, "structure_is_from": "the Materials Project"}], "energy_above_that_mixture_meV_per_atom": 39}, "structure": {"cell": {"a": 6.362, "b": 5.955, "c": 7.949, "alpha": 111.93, "beta": 102.1, "gamma": 90.07}, "sites": [["Ni", "1a", 0, 0, 0], ["Ni", "2i", 0.0986, 0.3065, 0.607], ["Ni", "2i", 0.2184, 0.5883, 0.1888], ["Ni", "2i", 0.3044, 0.8985, 0.8038], ["Ni", "2i", 0.3973, 0.1892, 0.4006], ["S", "2i", 0.048, -0.0209, 0.3008], ["S", "2i", 0.1373, 0.6218, 0.9014], ["S", "2i", 0.2526, 0.5811, 0.4982], ["S", "2i", 0.3487, 0.2092, 0.1049], ["S", "2i", 0.4498, 0.1835, 0.6986]], "relaxed_in": "r²SCAN", "before_relaxation": {"source": "a calculated one from the Alexandria database", "space_group": "P-1", "cell": {"a": 6.166, "b": 6.265, "c": 7.531, "alpha": 104.15, "beta": 101.54, "gamma": 99.91}, "sites": [["Ni", "1a", 0, 0, 0], ["Ni", "2i", 0.1108, 0.3051, 0.6009], ["Ni", "2i", 0.2335, 0.5281, 0.1662], ["Ni", "2i", 0.3179, 0.9231, 0.8403], ["Ni", "2i", 0.4284, 0.1343, 0.3995], ["S", "2i", 0.0396, 0.0032, 0.3098], ["S", "2i", 0.1462, 0.5892, 0.8836], ["S", "2i", 0.2362, 0.5943, 0.4771], ["S", "2i", 0.3572, 0.1994, 0.1159], ["S", "2i", 0.4458, 0.2004, 0.7093]]}}, "notes_on_the_results": {"notes": ["Through its 6 S, each Ni shares faces with 1 to 2 Ni, edges with 4 to 6 Ni, and corners with 8 to 12 Ni (Ni–S–Ni 127 to 134°)."]}, "run_times": {"relaxation_and_ground_state": ["The learned potential PET-OMat, first guess at the structure, which DFT may not use (19 atoms): 11 s on 4 vCPUs (AMD EPYC).", "r²SCAN single point, 71 runs: from 10 s (19 atoms, 180 k-points, light settings) to 2.9 min (19 atoms, 180 k-points, spin-polarised, light settings) on 16 vCPUs, summing to 82 min.", "r²SCAN relaxation, 3 runs (spin-polarised): from 59 s (19 atoms, 144 k-points, 4 steps) to 3.2 min (19 atoms, 180 k-points, 12 steps) on 16 vCPUs, summing to 5.2 min.", "r²SCAN single point with band energies, 4 runs (19 atoms, 336 k-points, spin-polarised): from 92 s (bands at 30 k-points) to 3.0 min (bands at 233 k-points) on 16 vCPUs (Intel Xeon), summing to 9.9 min.", "Together these used 26 vCPU-hours."]}}